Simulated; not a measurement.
{"formula": "BaGe2P2", "space_group": "P4_2mc", "property": "Seebeck coefficient against doping and temperature", "of": {"carriers": "electrons"}, "method": {"name": "Boltzmann equation at a constant relaxation time, on r²SCAN's bands with spin–orbit coupling", "program": "The DFT code and BoltzTraP2 26.3.1", "known_error": "In our tests on 18 doped crystals with gaps under 1 eV in r²SCAN, it missed 76 measured coefficients by 24 μV/K in the median, and nine in ten by under 100. Our checks add no k-points between the lines that a note describes, so a value can occasionally be off by several times what they show, above all where many bands cross near an edge, as in a supercell."}, "notes": ["Each mass is that of one parabolic band with as many electrons and the same conductivity or Seebeck coefficient. Those are of the electrons alone, and count the undoped crystal's own among them.", "The values without an axis are for grains of all orientations side by side.", "While one sign of carrier conducts, the coefficient depends on how the relaxation time changes with energy, and not on its length. The second set of values has scattering in proportion to the density of states, which in doped crystals missed measurements by more, nearly always falling short, and sometimes had the wrong sign.", "Doping only moves the Fermi level in the static crystal's bands, which is crude at 10²¹ per cm³. Phonon drag and polarons are left out, and whether the crystal can be so doped or so heated isn't calculated."], "caution": "Some of these results are doubtful; see the notes after them.", "structure": {"cell": {"a": 7.66, "c": 8.54}, "sites": [["Ba", "2a", 0, 0, 0], ["Ba", "2c", 0, 0.5, 0.0287], ["Ge", "4e", 0.1666, 0.5, 0.6174], ["Ge", "4e", 0.3321, 0.5, 0.369], ["P", "8f", 0.2349, 0.2503, 0.7588]], "relaxed_in": "r²SCAN", "starting_structure": "a measured one from the Crystallography Open Database"}, "values": {"net_doping_per_cm3": [1e+18, 1e+19, 1e+20, 1e+21], "seebeck_coefficient_microvolt_per_K": {"300 K": [-482, -289, -129, -27], "600 K": [-593, -396, -210, -62], "900 K": [-553, -451, -259, -91]}, "seebeck_coefficient_with_scattering_by_density_of_states_microvolt_per_K": {"300 K": [-415, -222, -60, -16], "600 K": [-513, -317, -135, -30], "900 K": [-269, -374, -189, -46]}, "seebeck_coefficient_by_axis_microvolt_per_K": {"a": {"300 K": [-485, -292, -134, -27], "600 K": [-598, -401, -215, -64], "900 K": [-573, -456, -263, -94]}, "c": {"300 K": [-473, -279, -113, -24], "600 K": [-571, -374, -188, -47], "900 K": [-466, -426, -236, -71]}}, "conductivity_over_relaxation_time_1e18_per_ohm_m_s": {"300 K": [0.08, 0.79, 7.2, 43], "600 K": [0.066, 0.66, 6.2, 41], "900 K": [0.063, 0.55, 5.2, 38]}, "conductivity_over_relaxation_time_by_axis_1e18_per_ohm_m_s": {"a": {"300 K": [0.093, 0.93, 8.7, 56], "600 K": [0.08, 0.8, 7.6, 53], "900 K": [0.078, 0.68, 6.5, 49]}, "c": {"300 K": [0.052, 0.51, 4.4, 19], "600 K": [0.038, 0.37, 3.3, 17], "900 K": [0.035, 0.28, 2.6, 16]}}, "undoped_seebeck_coefficient_microvolt_per_K": {"600 K": -76, "900 K": -96}, "undoped_seebeck_coefficient_with_scattering_by_density_of_states_microvolt_per_K": {"600 K": 491, "900 K": 322}, "undoped_seebeck_coefficient_by_axis_microvolt_per_K": {"a": {"600 K": -165, "900 K": -165}, "c": {"600 K": 177, "900 K": 119}}, "undoped_conductivity_over_relaxation_time_1e18_per_ohm_m_s": {"600 K": 0.001, "900 K": 0.031}, "undoped_conductivity_over_relaxation_time_by_axis_1e18_per_ohm_m_s": {"a": {"600 K": 0.0011, "900 K": 0.035}, "c": {"600 K": 0.00079, "900 K": 0.023}}, "undoped_carriers_of_each_sign_per_cm3": {"600 K": 7800000000000000.0, "900 K": 3e+17}, "fermi_level_above_the_conduction_band_bottom_eV": {"300 K": [-0.08, -0.01, 0.08, 0.26], "600 K": [-0.22, -0.1, 0.03, 0.26], "900 K": [-0.39, -0.21, -0.03, 0.24]}, "conductivity_mass_in_electron_masses": {"300 K": [0.35, 0.36, 0.39, 0.65], "600 K": [0.43, 0.43, 0.46, 0.68], "900 K": [0.51, 0.52, 0.54, 0.74]}, "seebeck_mass_in_electron_masses": {"300 K": [0.92, 0.93, 1.1, 0.9], "600 K": [1.1, 1.1, 1.1, 1.0], "900 K": [1.1, 1.1, 1.1, 1.1]}, "highest_power_factor_over_relaxation_time_1e10_W_per_m_K2_s": {"300 K": 13, "600 K": 30, "900 K": 43}, "doping_at_that_power_factor_per_cm3": {"300 K": 2e+20, "600 K": 2e+20, "900 K": 3e+20}, "seebeck_coefficient_at_that_power_factor_microvolt_per_K": {"300 K": -98, "600 K": -153, "900 K": -169}, "with_a_coefficient_of_at_least_100_microvolt_per_K": {"highest_power_factor_over_relaxation_time_1e10_W_per_m_K2_s": {"300 K": 13}, "doping_at_that_power_factor_per_cm3": {"300 K": 2e+20}, "seebeck_coefficient_at_that_power_factor_microvolt_per_K": {"300 K": -101}}, "gap_of_these_bands_eV": 0.87}, "ground_state": {"method": "r²SCAN", "program": "dft", "energy_above_hull_meV_per_atom": 0, "magnetic_order": "none"}, "notes_on_the_results": {"notes": ["The undoped crystal's own electrons and holes change the coefficient by 10 μV/K or more up to 10¹⁸ per cm³ at 900 K, and the second set's often at heavier doping and lower temperature too. Those values hang on the gap, and on giving electrons and holes the same relaxation time. r²SCAN usually makes a gap too narrow. HSE06 gives these bands a gap of 1.25 eV.", "The bands have a gap of 0.87 eV, against a gap of 0.87 eV without spin–orbit coupling.", "Within 0.3 eV of their bottom, the conduction bands have minima at a point near k = (0.31, 0, 0) (4 valleys), at Γ (one valley, 0.09 eV higher) and at a point near k = (0.5, 0, 0.35) (4 valleys, 0.13 eV higher). Here k is in the reciprocal axes of the conventional cell. Valleys with a barrier of under 15 meV between them count as one. Where two bands cross, the interpolation can make the crossing look like a valley.", "The sums count the calculated bands' states within 1.2 eV of the band edges, with BoltzTraP2's limit on the Fermi function's argument (fd._FD_XMAX) set to 60. For the second set, our script finds the mean squared velocity at each energy in bins of 0.005 meV, on up to eight randomly shifted k-meshes.", "BoltzTraP2 interpolated the bands from 319 k-points that symmetry leaves distinct, and misses further points near the edges by about 2 meV. The crystal's lattice planes lie up to 8.5 Å apart, so each k-point near a band edge was put on a line of 20 across the zone, at right angles to those planes. As a check, the sums were repeated with lines of half as many, and with a Fourier series that is smoother from one line to the next, each time with other random shifts. That changes the given tables of Seebeck coefficients and conductivities by 2% or less, with a coefficient's size taken as at least 86 μV/K and at most 500.", "The undoped values hang on the gap, and the coefficient above all on the assumption that electrons and holes have the same relaxation time. At 600 and 900 K the two sets disagree even in its sign, so the bands alone don't settle it. At 600 K they hold only for a perfect crystal, since a real one's defects can outnumber so few carriers. At 300 K so few carriers cross the gap that they aren't given.", "The highest power factor is sought among the dopings of 10¹⁷ to 10²¹ per cm³ that give the coefficient the carriers' own sign, and leave the Fermi level within 0.5 eV of the gap. At 300 K its coefficient is under 100 μV/K in size, so the carriers' own conduction of heat would leave a poor thermoelectric.", "The remaining notes are on the crystal's structure and ground state.", "At its size, the gap in r²SCAN is typically 20 to 40% too narrow, by our tests, and can be under half the real one."]}, "run_times": {"this_property": ["r²SCAN+SOC single point with band energies, 3 runs (20 atoms, 36 k-points): from 37 s (bands at 18 k-points) to 1.9 min (bands at 77 k-points) on 16 vCPUs (AMD EPYC), summing to 4.1 min.", "r²SCAN+SOC single point with band energies (20 atoms, 36 k-points, bands at 182 k-points): 4.8 min on 16 vCPUs (Intel Xeon).", "BoltzTraP2, band interpolation and Boltzmann transport, 3 runs (20 atoms, 30 bands): from 19 s (279 irreducible k-points) to 21 s (319 irreducible k-points) on 4 vCPUs (AMD EPYC), summing to 60 s.", "BoltzTraP2, band interpolation and search for valleys (20 atoms, 30 bands, 143 irreducible k-points): 2 s on 4 vCPUs (Intel Xeon).", "Together these used 2.4 vCPU-hours."]}}